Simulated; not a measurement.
{"formula": "LaNd3O6", "space_group": "R-3", "property": "relaxed structure and formation energy", "method": {"name": "r²SCAN", "program": "our DFT code", "known_error": "On compounds of trivalent lanthanides with 4f in the core in our tests, it missed measured volumes by 1.5% and five formation enthalpies by 0.1 eV per atom on average. Its competing phases and elements may have used any of our builds. Put on one zero, their energies agreed within 0.13 meV per atom in nine of ten, but about one magnetic run in fifty ended in another state."}, "notes": ["A learned potential took the relaxation's first steps, and DFT finished it. No distortion of lower symmetry was looked for, except any that an order of spins or orbitals brings, so the crystal may be unstable against one.", "The hull is built from a list of measured and predicted phases of these elements, in the same method. Most of those were relaxed by a learned potential and then loosely by DFT, which in a few left the potential's cell as it was.", "A label such as La1 counts that element's sites, in the structure's order.", "Our list of phases has no other structure of this formula, so none was compared.", "Nd is calculated as trivalent, with its 4f electrons held in the core, so their moment and levels are left out. Its PAW file is pslibrary's, regenerated with an added f projector that was set by agreement with VASP.", "Holding 4f in the core leaves false steps in formation energy from one lanthanide to the next. In our tests against measurement, and relative to La₂O₃, the sesquioxides in plain r²SCAN are bound too weakly by 0.4 eV for each Pr, 0.25 for Nd and 0.1 for Sm, and too strongly by up to 0.1 for Tb to Er and 0.2 for Tm. Gd's and Lu's, with 4f in the valence, are 0.15 and 0.2 too weak on that scale. The steps are smaller in alloys. The energy above the hull mostly cancels these steps. A frozen 4f shell overstates the lanthanides' contraction. In our r²SCAN tests against measured cells, insulators' volumes were typically 2% too large with Pr or Nd and 1 to 2% too small with Dy to Tm, against 0.5% too large with Y, La or Lu.", "The gap in r²SCAN is usually too narrow, but the 4f levels that are left out, above all Pr's and Tb's, can really lie inside a wide gap, and make the real one narrower still."], "structure": {"cell": {"a": 10.102, "c": 11.939}, "sites": [["La", "3a", 0, 0, 0], ["La", "3b", 0, 0, 0.5], ["Nd", "18f", 0.0365, 0.2646, 0.212], ["O", "18f", 0.0257, 0.223, 0.4045], ["O", "18f", 0.0282, 0.1869, 0.8653]], "relaxed_in": "r²SCAN", "before_relaxation": {"source": "a calculated one from the Alexandria database", "space_group": "R-3", "cell": {"a": 10.139, "c": 11.973}, "sites": [["La", "3a", 0, 0, 0], ["La", "3b", 0, 0, 0.5], ["Nd", "18f", 0.0364, 0.2645, 0.2122], ["O", "18f", 0.0265, 0.2229, 0.4044], ["O", "18f", 0.0282, 0.1869, 0.8658]]}}, "values": {"formation_energy_eV_per_atom": -3.598, "energy_above_hull_meV_per_atom": 35, "band_gap_eV": 4.05, "gap_is_direct": true, "least_direct_gap_eV": 4.05, "density_g_per_cm3": 6.3, "volume_Å3_per_atom": 17.59, "magnetic_order_without_4f_moments": "none", "dimensions_of_bonding": 3, "is_polar": false, "nearest_neighbours_Å": {"Nd–O": 2.33, "La–O": 2.39}, "neighbours": {"La1": "6 O at 2.39 Å [LaO₆ octahedron, angles 80 to 100°]", "La2": "6 O at 2.42 Å [LaO₆ octahedron, angles 80 to 100°]", "Nd": "6 O at 2.33 to 2.49 Å", "O1": "3 Nd (1 at 2.33, 1 at 2.47 and 1 at 2.49 Å) and 1 La at 2.42 Å", "O2": "3 Nd (1 at 2.37, 1 at 2.39 and 1 at 2.44 Å) and 1 La at 2.39 Å"}, "shortest_distances_of_other_pairs_Å": {"La–Nd": 3.56, "Nd–Nd": 3.69}, "lowest_mixture_of_other_formulas": [{"formula": "Nd2O3", "space_group": "Ia-3", "share_of_atoms": 0.75, "formation_energy_eV_per_atom": -3.616, "structure_is_from": "the Materials Project"}, {"formula": "La2O3", "space_group": "P-3m1", "share_of_atoms": 0.25, "formation_energy_eV_per_atom": -3.683, "structure_is_from": "the Materials Project"}], "energy_above_that_mixture_meV_per_atom": 35}, "notes_on_the_results": {"notes": ["Through its 6 O, each La shares edges with 6 Nd, and corners with 6 Nd. Through its 6 O, Nd shares edges with 2 La and 4 Nd, and corners with 2 La and 4 Nd (Nd–O–Nd 127 to 128°).", "The formation energy is relative to double hcp La, double hcp Nd and O₂ molecules.", "The relaxed crystal is itself among the listed phases, one from Alexandria.", "No moments survive from a start with parallel spins.", "The band gap is direct, at Γ."]}, "run_times": {"relaxation_and_ground_state": ["The learned potential PET-OMat, first guess at the structure, which DFT may not use (20 atoms): 13 s on 4 vCPUs (AMD EPYC).", "Our DFT code, r²SCAN single point, 2 runs (20 atoms): 15 s (112 k-points) and 19 s (32 k-points, spin-polarised) on 4 vCPUs (Intel Xeon).", "Our DFT code, r²SCAN relaxation (20 atoms, 32 k-points, 5 steps): 15 s on 4 vCPUs (Intel Xeon Platinum 8375C).", "Our DFT code, r²SCAN single point with band energies (20 atoms, 32 k-points, bands at 32 k-points): 4 s on 16 vCPUs (AMD EPYC).", "Our DFT code, r²SCAN single point with band energies (20 atoms, 32 k-points, bands at 18 k-points): 10 s on 4 vCPUs (AMD EPYC).", "Together these used 5.9 vCPU-minutes."]}}